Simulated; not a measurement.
{"formula": "Sc2Co12Si7", "space_group": "P-6", "property": "magnetic ground state among collinear orders", "method": {"name": "r²SCAN", "program": "dft", "known_error": "On metals of V to Ni other than oxides and halides in our tests, it told rightly whether a magnet has a net moment or is an antiferromagnet in 82 of 96, made strong magnets' net moments 14% too large on average, and gave moments to 13 of 22 that have no magnetic order. Its competing phases and elements may have used any of our builds. Put on one zero, their energies agreed within 0.13 meV per atom in nine of ten, but about one magnetic run in fifty ended in another state."}, "notes": ["The moments are spins alone, and a site's is that within a sphere whose radius is about 0.4 of its atom's shortest bond.", "A label such as Sc1 counts that element's sites, in the structure's order.", "r²SCAN puts the magnetic metals Cr, Fe and Co too low in energy beside many of their compounds, so one that has been made can seem unstable, most of all where that element is among its competing phases.", "Plain r²SCAN's moments in the antiferromagnetic metals that we tested were about right where the measured ones are large, but 1 to 2 μB too high where those are about 2 μB or less. Plain r²SCAN also gives moments, small or large, to many metals that have no magnetic order."], "caution": "Some of these results are doubtful; see the notes after them.", "values": {"magnetic_order": "antiferromagnetic", "kind_of_order_is_decided_in_this_method": false, "net_moment_μB_per_formula_unit": 0.0, "site_moments_μB": {"Sc1": [0.03, -0.03], "Sc2": [0.05, -0.05], "Co1": [0.6, -0.6, 0.57, -0.57, 0.43, -0.43], "Co2": [0.47, -0.47, 0.39, -0.39], "Co3": [0.33, -0.33, 0.24, -0.24, 0.04, -0.04], "Co4": [1.15, -1.15], "Si1": [0.04, -0.04]}, "list_of_orders": [{"order": "the ground state's order (spins opposed in none of the Co4–Co4 pairs at 3.59 Å, 2/3 of the Co1–Co2 pairs at 3.64 Å and 2/3 of the Co4–Co4 pairs at 6.03 Å)", "energy_meV_per_magnetic_atom": -2.6}, {"order": "parallel spins (0.2 to 1.0 μB on Co)", "energy_meV_per_magnetic_atom": 0}, {"order": "spins opposed in all of the Co4–Co4 pairs at 3.59 Å and 2/3 at 6.03 Å (1.2 μB on only 1/3 of the Co)", "energy_meV_per_magnetic_atom": 1.0}]}, "structure": {"cell": {"a": 8.952, "c": 3.593}, "sites": [["Sc", "1a", 0, 0, 0], ["Sc", "1d", "1/3", "2/3", 0.5], ["Co", "3j", 0.1021, 0.3885, 0], ["Co", "3j", 0.3867, 0.2069, 0], ["Co", "3k", 0.0491, 0.7654, 0.5], ["Co", "3k", 0.5497, 0.1182, 0.5], ["Si", "1e", "2/3", "1/3", 0], ["Si", "3j", 0.0704, 0.6199, 0], ["Si", "3k", 0.2607, 0.0414, 0.5]], "relaxed_in": "r²SCAN", "starting_structure": "a guess, made by putting other elements into a known structure and scaling its cell"}, "ground_state": {"method": "r²SCAN", "program": "dft", "energy_above_hull_meV_per_atom": 14}, "notes_on_the_results": {"notes": ["By their coarse meshes of k-points, the list's energies can be several meV off.", "The magnetic order is undecided, since the lowest states are too close to rank with confidence. One of them has a net moment of 2.9 μB per formula unit, and the values are for another. Spins are parallel out to 3.59 Å, and opposed in all of the Co1–Co1 pairs at 4.00 Å and in all of the Co1–Co4 pairs at 4.32 Å. That leaves out the Co atoms with smaller moments.", "This is the lowest state found from nine collinear starts. The list's distances and energies, per magnetic atom, are from rougher runs with fewer k-points, on the structure relaxed from parallel spins. With the two compared states relaxed and with the full k-points, this state lies 3.9 meV per magnetic atom below parallel spins. The list leaves out further states, from +5.0 up. The atoms that count as magnetic here are 5/12 of the Co."]}}